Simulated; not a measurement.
{"formula": "Cs4Au2BiAs", "space_group": "Amm2", "property": "refractive index and optical absorption", "method": {"name": "r²SCAN+rVV10 by independent particles, moved to HSE06's gap, without excitons, local fields, phonons or spin–orbit coupling", "program": "dft", "known_error": "In our tests on 54 crystals with direct gaps over 1.2 eV, it missed the refractive index measured below the gap by 3% on average, while Abbe numbers were about a quarter too high, and absorption near the edge was often only half the measured."}, "notes": ["If p, d or f levels of Au and Bi form a band edge, spin–orbit coupling mixes them, which can brighten a weak or forbidden transition, though not one that parity forbids, and can shrink the spread between polarisations.", "The onsets share the error of HSE06's gap. In our tests on 150 semiconductors to which it gave 1 to 4 eV, HSE06 missed the measured gap by 0.3 eV on average, and was up to about 1 eV too narrow in ionic ones.", "The remaining notes are on the crystal's structure and ground state.", "With spin–orbit coupling a gap in r²SCAN+rVV10 is usually too narrow, so it needn't be nearer the real one than the gap without."], "caution": "Some of these results are doubtful; see the notes after them.", "values": {"refractive_index_at_long_wavelengths": 2.71, "electronic_permittivity": 7.36, "refractive_index_at_589_nm": 3.35, "refractive_index_at_589_nm_by_polarisation": {"along a": 3.87, "along b": 2.5, "along c": 3.53}, "birefringence_at_long_wavelengths": 0.499, "birefringence_at_589_nm": 1.37, "abbe_number": null, "onset_of_direct_absorption_at_1_per_μm_eV": 1.75, "onset_above_band_gap_eV": 0.22, "onset_of_direct_absorption_at_10_per_μm_eV": 2.02, "direct_absorption_at_589_nm_per_μm": 15, "efficiency_of_an_ideal_solar_cell_0.5_μm_thick_by_direct_absorption_percent": 23.8}, "structure": {"cell": {"a": 6.951, "b": 11.383, "c": 7.865}, "sites": [["Cs", "4d", 0, 0.1635, 0], ["Cs", "4e", 0.5, 0.1736, 0.3402], ["Au", "4c", 0.2765, 0, 0.6923], ["Bi", "2a", 0, 0, 0.4429], ["As", "2b", 0.5, 0, 0.9397]], "relaxed_in": "r²SCAN+rVV10", "starting_structure": "a calculated one from the Open Quantum Materials Database"}, "ground_state": {"method": "r²SCAN+rVV10", "program": "dft", "energy_above_hull_meV_per_atom": 3, "magnetic_order": "none"}, "notes_on_the_results": {"notes": ["Every transition is moved up by 0.31 eV, which makes the least direct gap 1.68 eV, as in HSE06. The band gap in HSE06 is 1.54 eV, and without phonons nothing is absorbed between the two.", "The transition across r²SCAN+rVV10's least direct gap, at Γ, is weak: its Kane energy 2|p|²/m is 0.27 eV, as a mean over polarisations (0.00 along a, 0.82 along b and 0.00 along c). The first transition at that point whose mean Kane energy is 1 eV or more lies 1.17 eV higher.", "Some polarisation reaches 1 per μm at 1.73 eV, and at 1.94 eV all of them do, a spread of 0.21 eV. By axis, it is first reached at 1.94 eV along a, 1.73 eV along b and 1.74 eV along c.", "Up to 9 eV, the mean ε₂, smoothed by 0.1 eV, has a peak of 11 at 2.9 eV.", "Light of 589 nm lies above the direct gap, so the index there is the real part of a complex one, which we haven't tested and which can change fast with the wavelength. The mean index rises by 0.0479 from 656 to 486 nm, for an Abbe number of 48.9, which doesn't count, since the crystal absorbs at or near those wavelengths.", "Sunlight (AM1.5G) offers 27.7 mA/cm² above the band gap of 1.54 eV, of which a film 500 nm thick on a mirror, with no reflection at its front, absorbs 21.0 by direct transitions. With only the radiative loss of a perfect absorber with that gap, a film's efficiency would be 23.8%.", "Spin–orbit coupling, which is left out, narrows the least direct gap by 0.11 eV, and may move the onsets by as much.", "The remaining notes are on the crystal's structure and ground state.", "Spin–orbit coupling narrows the gap in r²SCAN+rVV10 little, if at all. In our tests on such compounds of Pb, Bi or Po, that gap was typically 20 to 30% narrower than HSE06's, which may itself be too wide."]}, "run_times": {"this_property": ["HSE06 single point with band energies (8 atoms, 48 k-points, bands at 3 k-points): 18 s on 16 vCPUs (AMD EPYC).", "r²SCAN+rVV10 single point with independent-particle optics (8 atoms, 60 k-points, 30-point k-mesh for the optics, 105 bands, k·p interpolation between the k-points): 95 s on 4 vCPUs (Intel Xeon).", "r²SCAN+rVV10 single point with independent-particle optics (8 atoms, 60 k-points, 1 k-point for the optics, 15 empty bands): 36 s on 4 vCPUs (AMD EPYC).", "Together these used 14 vCPU-minutes."]}}